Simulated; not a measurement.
{"formula": "K3Ce2NpN6", "space_group": "C2/m", "property": "Bader charges", "method": {"name": "r²SCAN, with Bader's analysis of the density", "program": "our DFT code", "known_error": "In our tests on over 100 crystals, our DFT code's and VASP's mean charges of an element differed by 0.01 e in the median, and by about 0.3 e at most, in perchlorates, where our DFT code's match a calculation with all the electrons."}, "notes": ["A Bader charge is not an oxidation state: in a salt it's usually smaller, and in an alloy it also counts how the atoms share the space.", "Our own script averages the atoms' charges, and gives any maximum of the density on a bond between two like atoms of a non-metal or metalloid to those atoms.", "The values leave out spin–orbit coupling.", "The remaining notes are on the crystal's structure and ground state.", "With spin–orbit coupling a gap in r²SCAN is usually too narrow, so it needn't be nearer the real one than the gap without."], "values": {"mean_charges_e": {"K": 0.77, "Ce": 2.01, "Np": 2.37, "N": -1.45}, "mean_basin_volumes_Å3": {"K": 19.9, "Ce": 17.6, "Np": 14.8, "N": 16.5}}, "structure": {"cell": {"a": 6.161, "b": 10.674, "c": 6.671, "beta": 107.95}, "sites": [["K", "2a", 0, 0, 0], ["K", "4g", 0, 0.3347, 0], ["Ce", "4h", 0, 0.1667, 0.5], ["Np", "2d", 0, 0.5, 0.5], ["N", "4i", 0.2516, 0, 0.6633], ["N", "8j", 0.2061, 0.3484, 0.664]], "relaxed_in": "r²SCAN", "starting_structure": "a calculated one from the Alexandria database"}, "ground_state": {"method": "r²SCAN", "program": "our DFT code", "energy_above_hull_meV_per_atom": 23, "magnetic_order": "none"}, "notes_on_the_results": {"notes": ["The remaining notes are on the crystal's structure and ground state.", "At its size, the gap in r²SCAN is typically 20 to 40% too narrow, by our tests, and can be under half the real one."]}, "run_times": {"this_property": ["Our DFT code, r²SCAN single point with Bader charges (12 atoms, 192 k-points): 67 s on 4 vCPUs (Intel Xeon)."]}}